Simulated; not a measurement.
{"formula": "In8Bi3", "space_group": "C2/m", "property": "orbital make-up of the electronic states", "method": {"name": "r²SCAN+rVV10, with Löwdin's projections of the states", "program": "our DFT code", "known_error": "In our tests on 61 crystals, our DFT code and VASP agreed within 0.05 eV on a centre and 1 point on a share nine times in ten, but another choice of orbitals often changes a share by 10 to 60% of itself, and typically moves a centre by 0.1 eV, or by 0.3 for an early metal's d and 0.7 for a metal's p."}, "notes": ["Our DFT code projects the states on free atoms' orbitals, made orthogonal by Löwdin's method, and our own script averages over energy, so counts and shares are approximate.", "A shell's centre is the mean energy of the middle 80% of its filled states, over all its element's atoms, and its marks are the means around their 10% and 90% points. Its count includes its share of the bonds, so a formally empty shell has one too.", "Energies are from the Fermi level, and states are counted down to −17 eV. A shell may have gaps between its marks, so its centre is a mean and needn't be a level. Weight in a distant band can pull a mark far out, and the centre too.", "Densities of states are of both spins, and are converged to about 5%, except beside narrow peaks and in dips. Those at the Fermi level are averaged over about 0.1 eV, so beside a steep edge they take in its tail.", "The rest of the states lies in shells that aren't named, such as most elements' outer s, or in no orbital, as between the atoms.", "These states are calculated without spin–orbit coupling, which would split Bi 6p and In 5p."], "values": {"filled_shells": {"In 5s": {"electrons_per_atom": 1.4, "centre_eV": -4.51, "lower_mark_eV": -7.6, "upper_mark_eV": -1.0}, "In 5p": {"electrons_per_atom": 1.6, "centre_eV": null, "lower_mark_eV": null, "upper_mark_eV": -0.6}, "Bi 6s": {"electrons_per_atom": 1.8, "centre_eV": -10.63, "lower_mark_eV": -12.0, "upper_mark_eV": -4.3}, "Bi 6p": {"electrons_per_atom": 3.0, "centre_eV": -2.91, "lower_mark_eV": -6.8, "upper_mark_eV": -0.6}}, "states_at_the_fermi_level_per_eV_per_atom": 0.47, "mean_states_per_eV_per_atom_in_ranges_from_the_fermi_level": {"−1.5 to 0 eV": 0.46, "−0.3 to 0 eV": 0.44, "0 to 0.3 eV": 0.48, "0 to 1.5 eV": 0.5}, "shares_at_the_fermi_level_percent": {"In 5p": 49, "Bi 6p": 26, "In 5s": 19, "Bi 6s": 3, "the rest": 3}, "states_at_the_fermi_level_per_eV_per_atom_of_its_element": {"In 5s": 0.13, "In 5p": 0.32, "Bi 6s": 0.045, "Bi 6p": 0.45}}, "structure": {"cell": {"a": 10.118, "b": 5.051, "c": 12.964, "beta": 112.43}, "sites": [["In", "4i", 0.1829, 0, 0.2747], ["In", "4i", 0.2743, 0, 0.9165], ["In", "4i", 0.3613, 0, 0.5448], ["In", "4i", 0.4588, 0, 0.1849], ["Bi", "2a", 0, 0, 0], ["Bi", "4i", 0.0953, 0, 0.6504]], "relaxed_in": "r²SCAN+rVV10", "starting_structure": "a calculated one from the Alexandria database"}, "ground_state": {"method": "r²SCAN+rVV10", "program": "our DFT code", "energy_above_hull_meV_per_atom": 60, "magnetic_order": "none"}, "notes_on_the_results": {"notes": ["Part of In 5p lies far down, among the s bands, which pull its lower mark down to −9.9 eV, and can pull its centre too, which comes out at −3.78 eV, so neither is given as a value.", "Within 1.5 eV of the Fermi level the density of states, per eV and atom and averaged over about 0.1 eV, is highest (0.55) at the upper end of that range. Within 1.5 eV of the Fermi level it is lowest (0.40) at −0.75 eV."]}, "run_times": {"this_property": ["Our DFT code, r²SCAN+rVV10 single point with density of states (11 atoms, 8×8×8 k-mesh, 15×15×15 k-mesh for the density of states): 2.3 min on 16 vCPUs (AMD EPYC)."]}}